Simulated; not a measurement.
{"formula": "Sr2ZnO3", "space_group": "Immm", "property": "band gap under pressure", "method": {"name": "r²SCAN, from cells of slightly less and more volume with the shape and atoms relaxed, at 0 K", "program": "dft", "known_error": "In our tests of r²SCAN on nine mostly stiff crystals without moments, the gap's dE/d ln V was on average 1.0 eV from the measured one and its dE/dP 7 meV per GPa, though a soft crystal's error per GPa can be many times that."}, "notes": ["The remaining notes are on the crystal's structure and ground state.", "The gap of an oxide of Zn, Cd, In or tetravalent Sn in r²SCAN is often half the real one."], "caution": "Some of these results are doubtful; see the notes after them.", "structure": {"cell": {"a": 3.478, "b": 3.977, "c": 12.941}, "sites": [["Sr", "4i", 0, 0, 0.3501], ["Zn", "2a", 0, 0, 0], ["O", "2d", 0.5, 0, 0.5], ["O", "4i", 0, 0, 0.1571]], "relaxed_in": "r²SCAN", "starting_structure": "a calculated one from the Open Quantum Materials Database"}, "values": {"gap_slope_with_pressure_meV_per_GPa": null, "gap_slope_with_log_volume_eV": null, "least_direct_gap_slope_with_log_volume_eV": 2.47, "hydrostatic_bulk_modulus_GPa": 99.8}, "ground_state": {"method": "r²SCAN", "program": "dft", "energy_above_hull_meV_per_atom": 90, "band_gap_eV": 1.45, "magnetic_order": "none"}, "notes_on_the_results": {"notes": ["With 2% less and more volume (steps of 0.02 in ln V), and the shape and atoms relaxed, the pressure changes by +2.08 and −1.91 GPa, which is a bulk modulus of 99.8 GPa. Each 1% of volume changes a by 0.49%, b by 0.28% and c by 0.23%.", "The r²SCAN gap changes by −11 meV when squeezed and by −25 meV when stretched. Those make no single slope, as the bottom of the conduction bands moves to another k-point when squeezed. The squeezed side alone gives a dE/d ln V of 0.55 eV and the stretched side −1.24, and neither counts as a result.", "The least direct gap changes by −50 meV when squeezed and by +48 meV when stretched, so its dE/d ln V is 2.47 eV and its dE/dP is −24.7 meV per GPa.", "The remaining notes are on the crystal's structure and ground state.", "Another structure of this formula, one built by analogy with a form of Sr₂ZnS₃, in space group Pnma, lies 85 meV per atom below the crystal."]}, "run_times": {"this_property": ["r²SCAN relaxation in a fixed cell, 6 runs (6 atoms, 480 k-points): from 12 s (1 step) to 18 s (4 steps) on 4 vCPUs (AMD EPYC), summing to 91 s.", "r²SCAN single point with band energies, 3 runs (6 atoms, 144 k-points): from 8 s (bands at 64 k-points) to 8 s (bands at 63 k-points) on 4 vCPUs (AMD EPYC), summing to 24 s.", "Together these used 7.7 vCPU-minutes."]}}